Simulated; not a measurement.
{"formula": "Y8NiZn2", "space_group": "C2/m", "property": "Bader charges", "method": {"name": "r²SCAN, with Bader's analysis of the density", "program": "our DFT code", "known_error": "In our tests on over 100 crystals, our DFT code's and VASP's mean charges of an element differed by 0.01 e in the median, and by about 0.3 e at most, in perchlorates, where our DFT code's match a calculation with all the electrons."}, "notes": ["Sites are numbered by element in the order of the structure's list, and are given only where an element's atoms differ by 0.05 e or more.", "A Bader charge is not an oxidation state: in a salt it's usually smaller, and in an alloy it also counts how the atoms share the space.", "Our own script averages the atoms' charges, and gives any maximum of the density on a bond between two like atoms of a non-metal or metalloid to those atoms.", "Electrons between the atoms, as in an electride, count as an atom's unless the density has a maximum there.", "The remaining notes are on the crystal's structure and ground state.", "r²SCAN can give a metal moments that are too large, or that the real one lacks, and can choose the wrong order."], "structure": {"cell": {"a": 17.726, "b": 5.118, "c": 6.736, "beta": 106.8}, "sites": [["Y", "4i", 0.0886, 0, 0.4396], ["Y", "4i", 0.1612, 0, 0.9718], ["Y", "4i", 0.2991, 0, 0.6775], ["Y", "4i", 0.4718, 0, 0.2085], ["Ni", "2a", 0, 0, 0], ["Zn", "4i", 0.3152, 0, 0.2713]], "relaxed_in": "r²SCAN", "starting_structure": "a calculated one from the Alexandria database"}, "values": {"mean_charges_e": {"Y": 1.01, "Ni": -3.03, "Zn": -2.53}, "charges_of_unlike_sites_e": {"Y1": 0.78, "Y2": 1.2, "Y3": 1.05, "Y4": 1.02}, "mean_basin_volumes_Å3": {"Y": 22.4, "Ni": 38.7, "Zn": 37.3}}, "ground_state": {"method": "r²SCAN", "program": "our DFT code", "energy_above_hull_meV_per_atom": 61, "magnetic_order": "antiferromagnetic"}, "run_times": {"this_property": ["Our DFT code, r²SCAN single point with Bader charges, 2 runs (22 atoms, 168 k-points, spin-polarised): 2.7 to 5.1 min each on 16 vCPUs (AMD EPYC)."]}}